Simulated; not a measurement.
{"formula": "SrHg3", "space_group": "P6_3/mmc", "property": "surface energy and work function", "of": {"face": "(1 0 -1 1)", "termination": "Hg, with Sr at 0.09 Å beneath it as cut"}, "method": {"name": "r²SCAN on a slab", "program": "dft", "known_error": "In our r²SCAN tests, work functions were 0.2 eV too low on average and up to 0.7 (37 faces of 16 crystals), and five elements' mean surface energies within 21% of measurement; compounds' are untested."}, "notes": ["The surface stress is rough: in our test on one face of a metal, it went from 0.8 to 1.9 N/m with the mesh and the thickness.", "The cut breaks 17.9 Hg–Hg (3.18 to 3.25 Å) and 17.9 Sr–Hg (3.36 to 3.51 Å) bonds per nm², for the two new faces together.", "The slab is bare and stoichiometric. A learned potential (PET-OMat) chose its cut and starting positions, from which r²SCAN relaxed it. A reconstruction may have been missed, and no other thickness was tried.", "The values leave out spin–orbit coupling."], "caution": "Some of these results are doubtful; see the notes after them.", "values": {"surface_energy_J_per_m2": 0.59, "work_function_eV": 2.85, "tensile_surface_stress_averaged_over_directions_N_per_m": 0.6, "outer_atoms_move_out_from_slab_middle_A": {"Hg": -0.13}}, "structure": {"cell": {"a": 7.013, "c": 5.124}, "sites": [["Sr", "2c", "1/3", "2/3", 0.25], ["Hg", "6h", 0.8453, 0.6906, 0.25]], "relaxed_in": "r²SCAN", "starting_structure": "a calculated one from the Materials Project", "slab": {"atoms": 24, "thickness_A": 11.7, "surface_cell": {"a": 7.01, "b": 8.68, "gamma": 66.2}}}, "ground_state": {"method": "r²SCAN", "program": "dft", "energy_above_hull_meV_per_atom": 0, "magnetic_order": "none"}, "notes_on_the_results": {"notes": ["Relaxing moves Hg atoms by up to 1.1 Å, so the values are of a face that has rearranged, and may no longer end as it was cut.", "Another cut of this face gives 0.51 J/m²."]}, "run_times": {"this_property": ["The learned potential PET-OMat, first guess at the structure, which DFT may not use (8 atoms): 8 s on 4 vCPUs (AMD EPYC).", "The learned potential PET-OMat, screening and relaxations of candidate slabs, 3 runs (at most 112 atoms): from 19 s (1 face) to 2.3 min (12 faces) on 16 vCPUs (Intel Xeon), summing to 3.0 min.", "r²SCAN relaxation in a fixed cell, 5 runs (24 atoms, cell with vacuum): from 19 s (36 k-points, 4 steps) to 59 s (36 k-points, 6 steps) on 16 vCPUs (AMD EPYC), summing to 3.6 min.", "r²SCAN single point, 5 runs (24 atoms, cell with vacuum): from 15 s to 40 s (both of those: 64 k-points) on 16 vCPUs (AMD EPYC), summing to 2.7 min.", "r²SCAN single point, 3 runs (8 atoms): from 18 s (832 k-points) to 65 s (1,088 k-points) on 4 vCPUs (AMD EPYC), summing to 2.4 min.", "Together these used 2.7 vCPU-hours.", "These runs were for 5 cuts of its faces together."]}}